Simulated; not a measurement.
{"formula": "CsGdHgSe3", "space_group": "Cmcm", "property": "relaxed structure and ground state", "method": {"name": "PBE0", "program": "dft", "in_general": "The crystal is relaxed with density functional theory in a plane-wave PAW code, using PBE0, a hybrid functional with a quarter of exact exchange, with spin. DFT starts from a learned potential's guess (PET-MAD or PET-OMat) where that lies near the starting structure, and from the starting structure too where the guess goes far. A few collinear magnetic orders are tried wherever a moment survives, and the relaxation keeps the starting symmetry unless such an order lowers it. All this is at 0 K, for perfectly ordered crystals, without zero-point energy, spin–orbit coupling, a Hubbard U or long-range dispersion forces. Here r²SCAN relaxes each crystal first and searches its magnetic orders. PBE0 then relaxes it again on a coarser k-mesh, and its energy is corrected to the usual mesh by the change that r²SCAN shows between the two. In HSE06, where we tested it, that leaves an error of about 2 meV per atom in an insulator, and up to 20 in a metal. Where both functionals give a crystal no moments and a gap of over 0.15 eV, and r²SCAN shows that the coarser mesh displaces its structure, that is corrected in the same way."}, "caution": "Some of these results are doubtful; see the notes after them.", "values": {"volume_Å3_per_atom": 32.67, "density_g_per_cm3": 6.17, "formation_energy_eV_per_atom": -1.421, "band_gap_eV": 3.02, "magnetic_order": "antiferromagnetic", "net_spin_moment_μB_per_formula_unit": 0.0, "largest_atomic_spin_moment_μB": 7.01}, "structure": {"cell": {"a": 4.32, "b": 16.185, "c": 11.212}, "sites": [["Cs", "4c", 0, 0.2575, 0.25], ["Gd", "4a", 0, 0, 0], ["Hg", "4c", 0, 0.545, 0.25], ["Se", "4c", 0, 0.9402, 0.25], ["Se", "8f", 0, 0.3806, 0.5451]], "relaxed_in": "PBE0", "starting_structure": "a measured one from the Crystallography Open Database", "before_relaxation": {"space_group": "Cmcm", "cell": {"a": 4.276, "b": 15.877, "c": 11.114}, "sites": [["Cs", "4c", 0, 0.2566, 0.25], ["Gd", "4a", 0, 0, 0], ["Hg", "4c", 0, 0.546, 0.25], ["Se", "4c", 0, 0.9392, 0.25], ["Se", "8f", 0, 0.3772, 0.544]]}}, "measured": ["Measured at 153 K: a = 4.276 Å, b = 15.877 Å and c = 11.114 Å (Mitchell et al., Inorganic Chemistry, 2003; COD 4313801). The relaxed volume is 3.9% larger. In the measured cell, the relaxed fractional coordinates put every atom within 0.06 Å of its measured place."], "notes_on_the_results": {"notes": ["Relaxed CsGdHgSe₃: space group Cmcm, 12 atoms in the primitive cell, 32.67 Å³ per atom, 6.17 g/cm³", "Neighbours: Cs has 8 Se (2 at 3.66, 2 at 3.86 and 4 at 3.87 Å). Gd has 6 Se (4 at 2.94 and 2 at 2.97 Å) [GdSe₆ octahedron, angles 86 to 94°]. Hg has 4 Se (2 at 2.59 and 2 at 2.75 Å) [HgSe₄ tetrahedron, angles 104 to 125°]. Se1 has 2 Hg at 2.75 Å, 2 Gd at 2.97 Å and 2 Cs at 3.66 Å. Se2 has 1 Hg at 2.59 Å, 2 Gd at 2.94 Å and 3 Cs (1 at 3.86 and 2 at 3.87 Å). The shortest Gd–Hg distance is 3.61 Å.", "Formation energy: −1.421 eV per atom, from bcc Cs (space group Im-3m), ferromagnetic hcp Gd (space group P6_3/mmc), bcc Hg (space group Im-3m; PBE0 puts this form 18 meV per atom lower than α-Hg) and trigonal Se (space group P3_121).", "Magnetism: undecided, since PBE0 can't rank its best parallel and opposed orders. The results here are for the one that is antiferromagnetic, with no net moment. Spins are opposed in all of the Gd–Gd pairs at 4.32 Å and in all at 5.61 Å. The spins form alternating (112) layers, 3.3 Å apart. The pairs that Se bridges at over 140° are Gd–Se–Gd at 5.61 Å (142°), all opposed. The moments within atomic spheres, whose radii are about 0.4 of each atom's shortest bond and so grow with it, are Gd ±7.01 μB. r²SCAN searched the magnetic orders from nine collinear starts, and its best with opposed spins was then relaxed in PBE0, as were parallel spins. In PBE0 it lies 1.0 meV per Gd below them, which is too little to rank them. The order that can't be ranked against this one has a net moment. In r²SCAN itself, the best order with opposed spins lies 1.8 meV per Gd below parallel spins.", "r²SCAN had relaxed the crystal to 32.37 Å³ per atom.", "Band gap (PBE0): 3.02 eV on the run's own k-mesh. The search for edges between its points didn't find this state of the orbitals again, so the gap may be smaller."], "on_the_method": {"caveats": ["The search for edges between its points didn't find this state of the orbitals again, so the gap may be smaller."]}}, "run_times": {"this_calculation": ["r²SCAN single point, 15 runs (spin-polarised): from 10 s (12 atoms, 20 k-points, light settings) to 47 s (24 atoms, 12 k-points, light settings) on 4 vCPUs, summing to 4.9 min.", "r²SCAN single point, 5 runs (spin-polarised): from 9 s (12 atoms, 120 k-points) to 51 s (24 atoms, 60 k-points) on 16 vCPUs, summing to 2.0 min.", "r²SCAN relaxation (12 atoms, 24 k-points, spin-polarised, 5 steps): 9 s on 16 vCPUs (AMD EPYC).", "PBE0 single point (24 atoms, 8 k-points, spin-polarised): 68 s on 32 vCPUs (Intel Xeon).", "PBE0 single point (12 atoms, 16 k-points, spin-polarised): 69 s on 16 vCPUs (Intel Xeon).", "PBEsol+U single point, 2 runs (spin-polarised): 11 s (24 atoms, 4 k-points) and 21 s (12 atoms, 10 k-points) on 4 vCPUs.", "PBE0 single point (24 atoms, 8 k-points, spin-polarised): 7.2 min on 32 vCPUs (Intel Xeon).", "PBE0 single point (12 atoms, 16 k-points, spin-polarised): 5.4 min on 16 vCPUs (Intel Xeon).", "PBE0 relaxation (24 atoms, 8 k-points, spin-polarised, 5 steps): 3.6 min on 32 vCPUs (Intel Xeon).", "PBE0 relaxation (12 atoms, 16 k-points, spin-polarised, 5 steps): 2.6 min on 16 vCPUs (Intel Xeon).", "r²SCAN single point with band energies, 2 runs (24 atoms, 60 k-points, spin-polarised): 62 s (bands at 62 k-points) and 79 s (bands at 5 k-points) on 16 vCPUs.", "PBE0 single point with band energies (24 atoms, 8 k-points, bands at 3 k-points, spin-polarised): 86 s on 32 vCPUs (Intel Xeon).", "Together these used 11 vCPU-hours."]}}